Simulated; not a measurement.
{"formula": "K3CrPu3S8", "space_group": "R-3m", "property": "band gap", "method": {"name": "HSE06, without phonons or spin–orbit coupling", "program": "The DFT code, with its own PAW data", "known_error": "We have no test on such magnets, and in our tests on four magnetic dioxides of actinides HSE06 missed the measured gap by 0.3 eV on average."}, "notes": ["HSE06 can open a false gap in a magnetic chalcogenide, pnictide or intermetallic compound of V, Cr, Fe, Co or Ni that is really a metal, or make a real gap far too wide: in one of our tests three times the measured one.", "HSE06 with spin–orbit coupling isn't set up here for magnets.", "Spin–orbit coupling, which is left out, splits a partly filled f shell, and may change this gap markedly.", "The remaining notes are on the crystal's structure and ground state.", "A partly filled 5f shell has several states in r²SCAN, and a calculation can end in one that is up to 0.1 eV per atom above the lowest, with another gap and another ranking of the magnetic orders.", "Without a U, r²SCAN+rVV10 can turn an insulating sulfide or selenide with moments into a metal, as r²SCAN did GaV₄S₈ in our tests, though most such metals had no gap in HSE06 either.", "r²SCAN+rVV10 can give a metal moments that are too large, or that the real one lacks, and can choose the wrong order."], "caution": "The crystal's structure or ground state is in some doubt; see the notes after the results.", "structure": {"cell": {"a": 7.923, "c": 22.052}, "sites": [["K", "9d", 0.5, 0, 0.5], ["Cr", "3a", 0, 0, 0], ["Pu", "9e", 0.5, 0, 0], ["S", "6c", 0, 0, 0.2637], ["S", "18h", 0.1526, 0.8474, 0.0621]], "relaxed_in": "r²SCAN+rVV10", "starting_structure": "a calculated one from the Alexandria database"}, "values": {"band_gap_eV": 0.57, "gap_type": null, "least_direct_gap_eV": null, "band_gap_with_spin_orbit_eV": null}, "ground_state": {"method": "r²SCAN+rVV10", "program": "dft", "energy_above_hull_meV_per_atom": 38, "band_gap_eV": 0.0, "band_gap_with_spin_orbit_eV": 0.0, "magnetic_order": "ferromagnetic", "kind_of_order_is_decided_in_this_method": false}, "notes_on_the_results": {"notes": ["By itself the majority spin has a gap of 0.57 eV, and the minority spin one of 3.53.", "The band edges were sought over the whole zone, but the least direct gap wasn't.", "HSE06's state is the lowest that the DFT code found in a search among other orbitals, spin states and valences, in the ground state's cell and magnetic order.", "It lies 3.4 meV per atom below the state that HSE06 reaches without a search, which has no gap.", "That search began from unequal moments on like atoms, after one from the ground state's moments had ended higher.", "Atoms of Pu whose moments are alike in size in r²SCAN+rVV10, at about 4.51 μB, have from 4.40 to 4.81 μB in it.", "Its electrons have less symmetry than the structure, which wasn't relaxed in that state.", "A distortion would probably widen the gap.", "Another start gave a gap of 0.14 eV on the k-mesh, and ended only 1.3 meV per atom higher, so the result hangs on a very small difference in energy.", "The search can miss a lower state, and doesn't try orders of the charges or orbitals that need a larger cell.", "The gap is from a k-mesh of 50 points, and changes by under 1% on one of 147.", "The structure was relaxed as a metal's, since r²SCAN+rVV10 leaves it no gap.", "The remaining notes are on the crystal's structure and ground state.", "The ground state's moments on plutonium are the spins alone, without the orbital moments that spin–orbit coupling brings. The real moments on plutonium, and their order, may be quite different, or they may vanish.", "The magnetic order is undecided, since the lowest states are too close to rank with confidence.", "The Cr ions lie on a symmetry axis and, by a rough count from the net moment, may have their d level partly filled, and no run started from a Jahn–Teller distortion that alternates from ion to ion. So r²SCAN+rVV10 could have missed a gap that needs such a distortion, or an order of the orbitals or charges.", "The ground state's Fermi level lies about 0.3 eV above a gap of about 0.3 eV, with 2 electrons between them for every 15 atoms, and less than 0.1 eV below a gap of about 0.4 eV, with 1 hole between them for every 15 atoms. r²SCAN puts the filled 5f levels of plutonium too high and the empty ones too low, which can close a gap, and then makes its magnetic order unreliable."]}, "run_times": {"this_property": ["HSE06 single point (15 atoms, 50 k-points, spin-polarised): 53 s on 16 vCPUs (Intel Xeon).", "HSE06 first search for a lower state of the electrons (15 atoms, 50 k-points, spin-polarised): 30 min on 16 vCPUs (Intel Xeon).", "HSE06 single point from unequal moments, 2 runs (15 atoms, 50 k-points, spin-polarised): 2.5 to 3.9 min each on 16 vCPUs (Intel Xeon).", "HSE06 search for a lower state of the electrons (15 atoms, 50 k-points, spin-polarised): 49 min on 16 vCPUs (Intel Xeon).", "HSE06 single point with a search for the band edges (15 atoms, 50 k-points, spin-polarised): 2.3 min on 16 vCPUs (Intel Xeon).", "HSE06 single point with a search for the band edges, on a denser k-mesh (15 atoms, 147 k-points, spin-polarised): 6.0 min on 16 vCPUs (Intel Xeon).", "Together these used 25 vCPU-hours."]}}